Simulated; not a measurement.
{"material": "amorphous Pr₁O₁.₂₉N₀.₁₄ on 4H-SiC", "family": "amorphous insulators on GaN and silicon carbide", "design": {"channel": "4H-SiC", "host": "Pr", "guest": null, "share": 0.2, "nitrogen": 0.1}, "what": "one periodic stack of amorphous Pr₁O₁.₂₉N₀.₁₄ and 4H-SiC(0001), with two interfaces", "formula": "Pr36C120H24N6O57Si120", "method": "Quenched from the melt with the learned potential PET-MAD, and partly relaxed in r²SCAN (our DFT code) with the channel's inner planes held. The barriers use this stack's line-up, HSE06 edges for the channel, and dielectric-dependent PBE0 edges for the vibrating glass. The channel is two mirrored halves, whose backs are capped with hydrogen and face each other across a gap.", "check_against_measurements": {"summary": "Barriers for holes were compared with 18 photoemission values from three groups, mostly of simple oxides on GaN. A change of insulator within one group's values was 0.63 eV off, against 1.03 eV for predicting no change, but among the metal oxides alone it was hardly better than predicting no change. Barriers for electrons failed the same check (1.6 eV off, no better than no change), and oxynitrides, the interface's own dipole and the other properties are unchecked.", "properties": {"barrier for holes": {"bar": "missed, with an error in a change of 0.63 eV, where 0.5 was allowed and predicting no change gives 1.03", "least_change_taken_as_resolved": "0.65 eV"}}, "failed": {"barrier for electrons": "an error in a change of 1.63 eV, against a bar of 0.50 and 1.60 for predicting no change"}}, "known_limit": "Against 12 measured cases on GaN and SiC, ten of this method's conduction edges were within about 0.8 eV, as often high as low. MgO's was about 3 eV too low, and that of an oxide of Al and Ti 1.5 eV too high. So a change in the barrier for electrons between insulators was no better than predicting none. Where our DFT code holds a lanthanide's 4f shell in the core, it uses pslibrary's PAW files with an added f projector. That projector was set by agreement with VASP, so a repeat in VASP isn't wholly independent.", "caveats": ["The learned potential treated Pr as La. DFT has Pr with its 4f shell in the core, so the edges leave out any 4f levels.", "By our own rule, a cell is partly crystallised if its cations' strongest Bragg peak is over half a perfect crystal's. Glassy ones have 0.15 to 0.4 of it, and some lie between.", "The hybrid's gaps of these glasses can miss those of real films by about 2 eV either way. Silica's is 9.9 eV against a measured 8.9 (Afanas'ev and Stesmans, 2000), and MgO's barriers on GaN are 2.3 eV for holes and 0.1 for electrons, against a measured 1.2 and 2.8 (Supardan and colleagues, 2019)."], "quench_ps": 13.8, "partly_crystallised": false, "strongest_bragg_peak_of_the_cations": 0.308, "barriers_ev": {"electrons": 0.114, "holes": 0.423}, "r2scan_gap_at_one_k_point_ev": 1.502, "largest_force_left_ev_angstrom": 0.41, "structure_from_learned_potential": {"lattice_angstrom": [[9.228, 5.328, 0.0], [-9.228, 5.328, 0.0], [0.0, 0.0, 47.978]], "sites_fractional": [["Si", 0.9954, 0.4975, 0.5707], ["Si", 0.1716, 0.8304, 0.5753], ["Si", 0.0008, 0.0043, 0.5765], ["Si", 0.1642, 0.3396, 0.571], ["Si", 0.3436, 0.6698, 0.5701], ["Si", 0.3317, 0.1656, 0.5721], ["Si", 0.4949, 0.4935, 0.5714], ["Si", 0.67, 0.8338, 0.5726], ["Si", 0.5035, 0.9981, 0.5659], ["Si", 0.6558, 0.3229, 0.5707], ["Si", 0.8277, 0.6603, 0.574], ["Si", 0.8309, 0.1687, 0.5718], ["C", 0.169, 0.6651, 0.5592], ["C", 0.3323, 0.9985, 0.5586], ["C", 0.1657, 0.1686, 0.5597], ["C", 0.3337, 0.5, 0.5572], ["C", 0.506, 0.8331, 0.5564], ["C", 0.4956, 0.3295, 0.5574], ["C", 0.6647, 0.664, 0.5592], ["C", 0.8348, 0.0016, 0.5595], ["C", 0.6677, 0.1666, 0.5562], ["C", 0.8269, 0.4953, 0.5588], ["C", 0.0003, 0.8318, 0.5618], ["C", 0.9965, 0.333, 0.5575], ["Si", 0.1668, 0.6667, 0.5194], ["Si", 0.3328, 0.9995, 0.5189], ["Si", 0.166, 0.1665, 0.5198], ["Si", 0.3334, 0.4998, 0.5185], ["Si", 0.5015, 0.8335, 0.5178], ["Si", 0.4989, 0.3327, 0.5186], ["Si", 0.6668, 0.6665, 0.5195], ["Si", 0.8342, 0.0002, 0.5198], ["Si", 0.6671, 0.1667, 0.5178], ["Si", 0.8319, 0.4996, 0.5192], ["Si", 0.0001, 0.8333, 0.5208], ["Si", 0.9992, 0.333, 0.5186], ["C", 0.1667, 0.5, 0.5057], ["C", 0.3333, 0.8333, 0.5057], ["C", 0.1667, 1.0, 0.5057], ["C", 0.3333, 0.3333, 0.5057], ["C", 0.5, 0.6667, 0.5057], ["C", 0.5, 0.1667, 0.5057], ["C", 0.6667, 0.5, 0.5057], ["C", 0.8333, 0.8333, 0.5057], ["C", 0.6667, 1.0, 0.5057], ["C", 0.8333, 0.3333, 0.5057], ["C", 0.0, 0.6667, 0.5057], ["C", 0.0, 0.1667, 0.5057], ["Si", 0.1667, 0.5, 0.4662], ["Si", 0.3333, 0.8333, 0.4662], ["Si", 0.1667, 1.0, 0.4662], ["Si", 0.3333, 0.3333, 0.4662], ["Si", 0.5, 0.6667, 0.4662], ["Si", 0.5, 0.1667, 0.4662], ["Si", 0.6667, 0.5, 0.4662], ["Si", 0.8333, 0.8333, 0.4662], ["Si", 0.6667, 1.0, 0.4662], ["Si", 0.8333, 0.3333, 0.4662], ["Si", 0.0, 0.6667, 0.4662], ["Si", 0.0, 0.1667, 0.4662], ["C", 0.1667, 0.6667, 0.4531], ["C", 0.3333, 0.0, 0.4531], ["C", 0.1667, 0.1667, 0.4531], ["C", 0.3333, 0.5, 0.4531], ["C", 0.5, 0.8333, 0.4531], ["C", 0.5, 0.3333, 0.4531], ["C", 0.6667, 0.6667, 0.4531], ["C", 0.8333, 0.0, 0.4531], ["C", 0.6667, 0.1667, 0.4531], ["C", 0.8333, 0.5, 0.4531], ["C", 0.0, 0.8333, 0.4531], ["C", 0.0, 0.3333, 0.4531], ["Si", 0.1667, 0.6667, 0.4137], ["Si", 0.3333, 0.0, 0.4137], ["Si", 0.1667, 0.1667, 0.4137], ["Si", 0.3333, 0.5, 0.4137], ["Si", 0.5, 0.8333, 0.4137], ["Si", 0.5, 0.3333, 0.4137], ["Si", 0.6667, 0.6667, 0.4137], ["Si", 0.8333, 0.0, 0.4137], ["Si", 0.6667, 0.1667, 0.4137], ["Si", 0.8333, 0.5, 0.4137], ["Si", 0.0, 0.8333, 0.4137], ["Si", 0.0, 0.3333, 0.4137], ["C", 1.0, 0.5, 0.4007], ["C", 0.1667, 0.8333, 0.4007], ["C", 0.0, 0.0, 0.4007], ["C", 0.1667, 0.3333, 0.4007], ["C", 0.3333, 0.6667, 0.4007], ["C", 0.3333, 0.1667, 0.4007], ["C", 0.5, 0.5, 0.4007], ["C", 0.6667, 0.8333, 0.4007], ["C", 0.5, 1.0, 0.4007], ["C", 0.6667, 0.3333, 0.4007], ["C", 0.8333, 0.6667, 0.4007], ["C", 0.8333, 0.1667, 0.4007], ["Si", 1.0, 0.5, 0.3613], ["Si", 0.1667, 0.8333, 0.3613], ["Si", 0.0, 0.0, 0.3613], ["Si", 0.1667, 0.3333, 0.3613], ["Si", 0.3333, 0.6667, 0.3613], ["Si", 0.3333, 0.1667, 0.3613], ["Si", 0.5, 0.5, 0.3613], ["Si", 0.6667, 0.8333, 0.3613], ["Si", 0.5, 1.0, 0.3613], ["Si", 0.6667, 0.3333, 0.3613], ["Si", 0.8333, 0.6667, 0.3613], ["Si", 0.8333, 0.1667, 0.3613], ["C", 0.1667, 0.6667, 0.3481], ["C", 0.3333, 0.0, 0.3481], ["C", 0.1667, 0.1667, 0.3481], ["C", 0.3333, 0.5, 0.3481], ["C", 0.5, 0.8333, 0.3481], ["C", 0.5, 0.3333, 0.3481], ["C", 0.6667, 0.6667, 0.3481], ["C", 0.8333, 0.0, 0.3481], ["C", 0.6667, 0.1667, 0.3481], ["C", 0.8333, 0.5, 0.3481], ["C", 0.0, 0.8333, 0.3481], ["C", 0.0, 0.3333, 0.3481], ["H", 0.1667, 0.6667, 0.3258], ["H", 0.3333, 0.0, 0.3258], ["H", 0.1667, 0.1667, 0.3258], ["H", 0.3333, 0.5, 0.3258], ["H", 0.5, 0.8333, 0.3258], ["H", 0.5, 0.3333, 0.3258], ["H", 0.6667, 0.6667, 0.3258], ["H", 0.8333, 0.0, 0.3258], ["H", 0.6667, 0.1667, 0.3258], ["H", 0.8333, 0.5, 0.3258], ["H", 0.0, 0.8333, 0.3258], ["H", 0.0, 0.3333, 0.3258], ["Si", 0.0018, 0.5019, 0.001], ["Si", 0.1668, 0.8367, 0.9972], ["Si", 0.9999, 0.0033, 0.9982], ["Si", 0.1641, 0.3317, 0.9987], ["Si", 0.3334, 0.6711, 0.0003], ["Si", 0.3356, 0.1691, 0.9979], ["Si", 0.4987, 0.5032, 0.9973], ["Si", 0.665, 0.8402, 0.9993], ["Si", 0.5037, 0.0065, 0.9992], ["Si", 0.6723, 0.3419, 0.9995], ["Si", 0.8328, 0.673, 0.999], ["Si", 0.8325, 0.1687, 0.0111], ["C", 0.1668, 0.671, 0.0128], ["C", 0.3342, 0.0023, 0.0118], ["C", 0.1674, 0.1678, 0.0119], ["C", 0.3311, 0.5003, 0.0119], ["C", 0.5001, 0.8383, 0.0132], ["C", 0.5016, 0.3375, 0.0117], ["C", 0.6642, 0.6705, 0.0118], ["C", 0.8344, 0.001, 0.0139], ["C", 0.6664, 0.1723, 0.0141], ["C", 0.8362, 0.5067, 0.0131], ["C", 0.0012, 0.838, 0.0118], ["C", 0.0022, 0.3355, 0.0145], ["Si", 0.1668, 0.6684, 0.0522], ["Si", 0.3328, 0.9999, 0.0516], ["Si", 0.1673, 0.1667, 0.0517], ["Si", 0.3333, 0.4997, 0.0518], ["Si", 0.4995, 0.8338, 0.0523], ["Si", 0.5, 0.3344, 0.0516], ["Si", 0.6655, 0.6667, 0.0517], ["Si", 0.8338, 0.9988, 0.0535], ["Si", 0.6653, 0.1675, 0.0536], ["Si", 0.8337, 0.5019, 0.0523], ["Si", 0.0009, 0.8343, 0.0517], ["Si", 0.0017, 0.3346, 0.0538], ["C", 0.1667, 0.5, 0.0655], ["C", 0.3333, 0.8333, 0.0655], ["C", 0.1667, 1.0, 0.0655], ["C", 0.3333, 0.3333, 0.0655], ["C", 0.5, 0.6667, 0.0655], ["C", 0.5, 0.1667, 0.0655], ["C", 0.6667, 0.5, 0.0655], ["C", 0.8333, 0.8333, 0.0655], ["C", 0.6667, 1.0, 0.0655], ["C", 0.8333, 0.3333, 0.0655], ["C", 0.0, 0.6667, 0.0655], ["C", 0.0, 0.1667, 0.0655], ["Si", 0.1667, 0.5, 0.105], ["Si", 0.3333, 0.8333, 0.105], ["Si", 0.1667, 1.0, 0.105], ["Si", 0.3333, 0.3333, 0.105], ["Si", 0.5, 0.6667, 0.105], ["Si", 0.5, 0.1667, 0.105], ["Si", 0.6667, 0.5, 0.105], ["Si", 0.8333, 0.8333, 0.105], ["Si", 0.6667, 1.0, 0.105], ["Si", 0.8333, 0.3333, 0.105], ["Si", 0.0, 0.6667, 0.105], ["Si", 0.0, 0.1667, 0.105], ["C", 0.1667, 0.6667, 0.1181], ["C", 0.3333, 0.0, 0.1181], ["C", 0.1667, 0.1667, 0.1181], ["C", 0.3333, 0.5, 0.1181], ["C", 0.5, 0.8333, 0.1181], ["C", 0.5, 0.3333, 0.1181], ["C", 0.6667, 0.6667, 0.1181], ["C", 0.8333, 0.0, 0.1181], ["C", 0.6667, 0.1667, 0.1181], ["C", 0.8333, 0.5, 0.1181], ["C", 0.0, 0.8333, 0.1181], ["C", 0.0, 0.3333, 0.1181], ["Si", 0.1667, 0.6667, 0.1574], ["Si", 0.3333, 0.0, 0.1574], ["Si", 0.1667, 0.1667, 0.1574], ["Si", 0.3333, 0.5, 0.1574], ["Si", 0.5, 0.8333, 0.1574], ["Si", 0.5, 0.3333, 0.1574], ["Si", 0.6667, 0.6667, 0.1574], ["Si", 0.8333, 0.0, 0.1574], ["Si", 0.6667, 0.1667, 0.1574], ["Si", 0.8333, 0.5, 0.1574], ["Si", 0.0, 0.8333, 0.1574], ["Si", 0.0, 0.3333, 0.1574], ["C", 1.0, 0.5, 0.1704], ["C", 0.1667, 0.8333, 0.1704], ["C", 0.0, 0.0, 0.1704], ["C", 0.1667, 0.3333, 0.1704], ["C", 0.3333, 0.6667, 0.1704], ["C", 0.3333, 0.1667, 0.1704], ["C", 0.5, 0.5, 0.1704], ["C", 0.6667, 0.8333, 0.1704], ["C", 0.5, 1.0, 0.1704], ["C", 0.6667, 0.3333, 0.1704], ["C", 0.8333, 0.6667, 0.1704], ["C", 0.8333, 0.1667, 0.1704], ["Si", 1.0, 0.5, 0.2099], ["Si", 0.1667, 0.8333, 0.2099], ["Si", 0.0, 0.0, 0.2099], ["Si", 0.1667, 0.3333, 0.2099], ["Si", 0.3333, 0.6667, 0.2099], ["Si", 0.3333, 0.1667, 0.2099], ["Si", 0.5, 0.5, 0.2099], ["Si", 0.6667, 0.8333, 0.2099], ["Si", 0.5, 1.0, 0.2099], ["Si", 0.6667, 0.3333, 0.2099], ["Si", 0.8333, 0.6667, 0.2099], ["Si", 0.8333, 0.1667, 0.2099], ["C", 0.1667, 0.6667, 0.2231], ["C", 0.3333, 0.0, 0.2231], ["C", 0.1667, 0.1667, 0.2231], ["C", 0.3333, 0.5, 0.2231], ["C", 0.5, 0.8333, 0.2231], ["C", 0.5, 0.3333, 0.2231], ["C", 0.6667, 0.6667, 0.2231], ["C", 0.8333, 0.0, 0.2231], ["C", 0.6667, 0.1667, 0.2231], ["C", 0.8333, 0.5, 0.2231], ["C", 0.0, 0.8333, 0.2231], ["C", 0.0, 0.3333, 0.2231], ["H", 0.1667, 0.6667, 0.2454], ["H", 0.3333, 0.0, 0.2454], ["H", 0.1667, 0.1667, 0.2454], ["H", 0.3333, 0.5, 0.2454], ["H", 0.5, 0.8333, 0.2454], ["H", 0.5, 0.3333, 0.2454], ["H", 0.6667, 0.6667, 0.2454], ["H", 0.8333, 0.0, 0.2454], ["H", 0.6667, 0.1667, 0.2454], ["H", 0.8333, 0.5, 0.2454], ["H", 0.0, 0.8333, 0.2454], ["H", 0.0, 0.3333, 0.2454], ["Pr", 0.4875, 0.5141, 0.8], ["O", 0.1659, 0.8364, 0.9628], ["Pr", 0.1549, 0.0493, 0.9281], ["O", 0.5986, 0.2943, 0.882], ["O", 0.9855, 0.4959, 0.6047], ["O", 0.9189, 0.529, 0.857], ["Pr", 0.5374, 0.3273, 0.9304], ["O", 0.93, 0.7573, 0.732], ["O", 0.1663, 0.6602, 0.91], ["N", 0.3809, 0.9475, 0.7328], ["O", 0.0185, 0.1754, 0.668], ["O", 0.5055, 0.5897, 0.8523], ["O", 0.7544, 0.9729, 0.7282], ["O", 0.1391, 0.3198, 0.9648], ["O", 0.2368, 0.404, 0.8126], ["Pr", 0.2195, 0.2482, 0.6355], ["Pr", 0.506, 0.8015, 0.8586], ["O", 0.6962, 0.3744, 0.7413], ["O", 0.009, 0.2679, 0.8546], ["O", 0.3338, 0.1562, 0.6061], ["Pr", 0.5089, 0.8574, 0.7085], ["O", 0.491, 0.5024, 0.9628], ["O", 0.3611, 0.3154, 0.7697], ["O", 0.921, 0.0287, 0.7989], ["O", 0.6628, 0.4943, 0.6621], ["Pr", 0.0901, 0.5055, 0.8225], ["O", 0.2936, 0.4793, 0.6572], ["Pr", 0.7357, 0.7791, 0.9287], ["O", 0.8501, 0.3429, 0.9216], ["O", 0.7384, 0.6382, 0.7916], ["Pr", 0.1793, 0.1467, 0.7996], ["O", 0.0182, 0.6119, 0.6667], ["Pr", 0.2741, 0.3497, 0.8614], ["O", 0.2898, 0.7647, 0.8414], ["O", 0.8308, 0.6794, 0.9651], ["N", 0.0036, 0.0192, 0.612], ["Pr", 0.1552, 0.7855, 0.7113], ["Pr", 0.7718, 0.1251, 0.8108], ["Pr", 0.9643, 0.9953, 0.7033], ["O", 0.3057, 0.3105, 0.9096], ["O", 0.9032, 0.3572, 0.7894], ["Pr", 0.3892, 0.8559, 0.7868], ["O", 0.6706, 0.8329, 0.6067], ["O", 0.1279, 0.9444, 0.6803], ["O", 0.6255, 0.285, 0.6039], ["O", 0.8168, 0.3171, 0.6851], ["O", 0.0039, 0.4788, 0.9679], ["O", 0.6295, 0.0685, 0.8524], ["Pr", 0.1182, 0.7756, 0.8742], ["O", 0.28, 0.6417, 0.7092], ["O", 0.8148, 0.1803, 0.6052], ["Pr", 0.797, 0.5197, 0.7017], ["O", 0.6934, 0.553, 0.9109], ["Pr", 0.4316, 0.0128, 0.6251], ["Pr", 0.0015, 0.8232, 0.6386], ["O", 0.8521, 0.0749, 0.9075], ["Pr", 0.4718, 0.1776, 0.7562], ["Pr", 0.2215, 0.5127, 0.7513], ["O", 0.3486, 0.0553, 0.7995], ["Pr", 0.3825, 0.8642, 0.9324], ["Pr", 0.6861, 0.5217, 0.8628], ["Pr", 0.8066, 0.0281, 0.6394], ["Pr", 0.9427, 0.5881, 0.9353], ["Pr", 0.7338, 0.8356, 0.7712], ["O", 0.4739, 0.6945, 0.7614], ["Pr", 0.8172, 0.2723, 0.8782], ["O", 0.0518, 0.2722, 0.7279], ["N", 0.1771, 0.1031, 0.8506], ["Pr", 0.9401, 0.007, 0.8636], ["O", 0.5273, 0.0279, 0.9658], ["O", 0.6784, 0.8725, 0.9662], ["O", 0.476, 0.3409, 0.8342], ["O", 0.6883, 0.345, 0.9661], ["O", 0.1619, 0.3672, 0.6043], ["N", 0.2002, 0.8325, 0.6108], ["Pr", 0.1937, 0.5985, 0.6311], ["O", 0.3359, 0.1677, 0.9638], ["Pr", 0.8187, 0.2319, 0.7383], ["Pr", 0.0745, 0.4064, 0.688], ["O", 0.635, 0.0918, 0.7728], ["Pr", 0.8668, 0.183, 0.949], ["Pr", 0.7909, 0.4092, 0.6362], ["Pr", 0.573, 0.6287, 0.6397], ["O", 0.811, 0.6397, 0.6083], ["O", 0.31, 0.9844, 0.8995], ["O", 0.4952, 0.7379, 0.9095], ["O", 0.9961, 0.5106, 0.7293], ["O", 0.3366, 0.6776, 0.9664], ["O", 0.9854, 0.0096, 0.9643], ["Pr", 0.4221, 0.1167, 0.8512], ["O", 0.5253, 0.9335, 0.6601], ["O", 0.6012, 0.8545, 0.8115], ["N", 0.1573, 0.6477, 0.7816], ["Pr", 0.9058, 0.5765, 0.7697], ["O", 0.8091, 0.8434, 0.6671], ["Pr", 0.3048, 0.5076, 0.9335], ["N", 0.9624, 0.8549, 0.8966], ["O", 0.3803, 0.6891, 0.6033], ["O", 0.479, 0.4734, 0.6049]]}, "structure_after_r2scan": {"lattice_angstrom": [[9.228, 5.328, 0.0], [-9.228, 5.328, 0.0], [0.0, 0.0, 47.978]], "sites_fractional": [["Si", 0.0018, 0.5005, 0.5714], ["Si", 0.1686, 0.8278, 0.575], ["Si", 0.0053, 0.003, 0.576], ["Si", 0.1655, 0.3395, 0.5715], ["Si", 0.3404, 0.672, 0.57], ["Si", 0.3363, 0.1657, 0.5724], ["Si", 0.4949, 0.4941, 0.5718], ["Si", 0.6715, 0.835, 0.573], ["Si", 0.5037, 0.0007, 0.5597], ["Si", 0.6564, 0.3245, 0.5708], ["Si", 0.8293, 0.6613, 0.5742], ["Si", 0.8329, 0.1702, 0.5713], ["C", 0.1691, 0.6667, 0.5583], ["C", 0.3327, 0.9969, 0.5585], ["C", 0.1693, 0.1693, 0.56], ["C", 0.3342, 0.5022, 0.5578], ["C", 0.5071, 0.8352, 0.5566], ["C", 0.497, 0.331, 0.5574], ["C", 0.6653, 0.6648, 0.5598], ["C", 0.837, 0.0022, 0.5599], ["C", 0.6688, 0.1679, 0.5559], ["C", 0.8301, 0.4961, 0.5596], ["C", 0.0007, 0.8314, 0.5614], ["C", 0.9987, 0.334, 0.5577], ["Si", 0.166, 0.6661, 0.5192], ["Si", 0.3315, 0.9991, 0.518], ["Si", 0.167, 0.1675, 0.52], ["Si", 0.3328, 0.4997, 0.5189], ["Si", 0.5017, 0.8327, 0.5171], ["Si", 0.499, 0.3336, 0.5188], ["Si", 0.6672, 0.6665, 0.5198], ["Si", 0.8351, 0.0002, 0.5199], ["Si", 0.6683, 0.1679, 0.5169], ["Si", 0.8324, 0.4998, 0.5196], ["Si", 0.9997, 0.8323, 0.5206], ["Si", 0.0001, 0.3331, 0.5188], ["C", 0.1667, 0.5, 0.5057], ["C", 0.3333, 0.8333, 0.5057], ["C", 0.1667, 1.0, 0.5057], ["C", 0.3333, 0.3333, 0.5057], ["C", 0.5, 0.6667, 0.5057], ["C", 0.5, 0.1667, 0.5057], ["C", 0.6667, 0.5, 0.5057], ["C", 0.8333, 0.8333, 0.5057], ["C", 0.6667, 1.0, 0.5057], ["C", 0.8333, 0.3333, 0.5057], ["C", 0.0, 0.6667, 0.5057], ["C", 0.0, 0.1667, 0.5057], ["Si", 0.1667, 0.5, 0.4662], ["Si", 0.3333, 0.8333, 0.4662], ["Si", 0.1667, 1.0, 0.4662], ["Si", 0.3333, 0.3333, 0.4662], ["Si", 0.5, 0.6667, 0.4662], ["Si", 0.5, 0.1667, 0.4662], ["Si", 0.6667, 0.5, 0.4662], ["Si", 0.8333, 0.8333, 0.4662], ["Si", 0.6667, 1.0, 0.4662], ["Si", 0.8333, 0.3333, 0.4662], ["Si", 0.0, 0.6667, 0.4662], ["Si", 0.0, 0.1667, 0.4662], ["C", 0.1667, 0.6667, 0.4531], ["C", 0.3333, 0.0, 0.4531], ["C", 0.1667, 0.1667, 0.4531], ["C", 0.3333, 0.5, 0.4531], ["C", 0.5, 0.8333, 0.4531], ["C", 0.5, 0.3333, 0.4531], ["C", 0.6667, 0.6667, 0.4531], ["C", 0.8333, 0.0, 0.4531], ["C", 0.6667, 0.1667, 0.4531], ["C", 0.8333, 0.5, 0.4531], ["C", 0.0, 0.8333, 0.4531], ["C", 0.0, 0.3333, 0.4531], ["Si", 0.1667, 0.6667, 0.4137], ["Si", 0.3333, 0.0, 0.4137], ["Si", 0.1667, 0.1667, 0.4137], ["Si", 0.3333, 0.5, 0.4137], ["Si", 0.5, 0.8333, 0.4137], ["Si", 0.5, 0.3333, 0.4137], ["Si", 0.6667, 0.6667, 0.4137], ["Si", 0.8333, 0.0, 0.4137], ["Si", 0.6667, 0.1667, 0.4137], ["Si", 0.8333, 0.5, 0.4137], ["Si", 0.0, 0.8333, 0.4137], ["Si", 0.0, 0.3333, 0.4137], ["C", 1.0, 0.5, 0.4007], ["C", 0.1667, 0.8333, 0.4007], ["C", 0.0, 0.0, 0.4007], ["C", 0.1667, 0.3333, 0.4007], ["C", 0.3333, 0.6667, 0.4007], ["C", 0.3333, 0.1667, 0.4007], ["C", 0.5, 0.5, 0.4007], ["C", 0.6667, 0.8333, 0.4007], ["C", 0.5, 1.0, 0.4007], ["C", 0.6667, 0.3333, 0.4007], ["C", 0.8333, 0.6667, 0.4007], ["C", 0.8333, 0.1667, 0.4007], ["Si", 1.0, 0.5, 0.3613], ["Si", 0.1667, 0.8333, 0.3613], ["Si", 0.0, 0.0, 0.3613], ["Si", 0.1667, 0.3333, 0.3613], ["Si", 0.3333, 0.6667, 0.3613], ["Si", 0.3333, 0.1667, 0.3613], ["Si", 0.5, 0.5, 0.3613], ["Si", 0.6667, 0.8333, 0.3613], ["Si", 0.5, 1.0, 0.3613], ["Si", 0.6667, 0.3333, 0.3613], ["Si", 0.8333, 0.6667, 0.3613], ["Si", 0.8333, 0.1667, 0.3613], ["C", 0.1667, 0.6667, 0.3481], ["C", 0.3333, 0.0, 0.3481], ["C", 0.1667, 0.1667, 0.3481], ["C", 0.3333, 0.5, 0.3481], ["C", 0.5, 0.8333, 0.3481], ["C", 0.5, 0.3333, 0.3481], ["C", 0.6667, 0.6667, 0.3481], ["C", 0.8333, 0.0, 0.3481], ["C", 0.6667, 0.1667, 0.3481], ["C", 0.8333, 0.5, 0.3481], ["C", 0.0, 0.8333, 0.3481], ["C", 0.0, 0.3333, 0.3481], ["H", 0.1667, 0.6667, 0.3258], ["H", 0.3333, 0.0, 0.3258], ["H", 0.1667, 0.1667, 0.3258], ["H", 0.3333, 0.5, 0.3258], ["H", 0.5, 0.8333, 0.3258], ["H", 0.5, 0.3333, 0.3258], ["H", 0.6667, 0.6667, 0.3258], ["H", 0.8333, 0.0, 0.3258], ["H", 0.6667, 0.1667, 0.3258], ["H", 0.8333, 0.5, 0.3258], ["H", 0.0, 0.8333, 0.3258], ["H", 0.0, 0.3333, 0.3258], ["Si", 0.0027, 0.5028, 0.0014], ["Si", 0.1684, 0.8347, 0.9974], ["Si", 0.0021, 0.9998, 0.9992], ["Si", 0.1603, 0.327, 0.9995], ["Si", 0.3319, 0.6661, 0.0003], ["Si", 0.3325, 0.165, 0.9982], ["Si", 0.4963, 0.4992, 0.9967], ["Si", 0.6643, 0.8371, 0.9989], ["Si", 0.5017, 0.0031, 0.9986], ["Si", 0.6718, 0.3415, 0.9988], ["Si", 0.8331, 0.669, 0.9985], ["Si", 0.8327, 0.17, 0.0114], ["C", 0.1683, 0.6704, 0.0132], ["C", 0.3342, 0.0005, 0.012], ["C", 0.1666, 0.1653, 0.0127], ["C", 0.3299, 0.4966, 0.012], ["C", 0.4997, 0.8356, 0.0127], ["C", 0.5002, 0.3347, 0.0113], ["C", 0.6641, 0.6682, 0.0111], ["C", 0.8344, 0.0015, 0.0132], ["C", 0.6655, 0.1704, 0.0132], ["C", 0.8352, 0.5042, 0.0132], ["C", 0.0009, 0.834, 0.0119], ["C", 0.0011, 0.335, 0.015], ["Si", 0.167, 0.6686, 0.0522], ["Si", 0.3328, 0.9991, 0.0515], ["Si", 0.1676, 0.1662, 0.052], ["Si", 0.3332, 0.4987, 0.0517], ["Si", 0.4991, 0.8331, 0.052], ["Si", 0.4999, 0.3342, 0.0513], ["Si", 0.6651, 0.666, 0.0513], ["Si", 0.8337, 0.9989, 0.0534], ["Si", 0.6647, 0.1673, 0.0535], ["Si", 0.8333, 0.5016, 0.0522], ["Si", 0.0011, 0.8334, 0.0516], ["Si", 0.0016, 0.3347, 0.0541], ["C", 0.1667, 0.5, 0.0655], ["C", 0.3333, 0.8333, 0.0655], ["C", 0.1667, 1.0, 0.0655], ["C", 0.3333, 0.3333, 0.0655], ["C", 0.5, 0.6667, 0.0655], ["C", 0.5, 0.1667, 0.0655], ["C", 0.6667, 0.5, 0.0655], ["C", 0.8333, 0.8333, 0.0655], ["C", 0.6667, 1.0, 0.0655], ["C", 0.8333, 0.3333, 0.0655], ["C", 0.0, 0.6667, 0.0655], ["C", 0.0, 0.1667, 0.0655], ["Si", 0.1667, 0.5, 0.105], ["Si", 0.3333, 0.8333, 0.105], ["Si", 0.1667, 1.0, 0.105], ["Si", 0.3333, 0.3333, 0.105], ["Si", 0.5, 0.6667, 0.105], ["Si", 0.5, 0.1667, 0.105], ["Si", 0.6667, 0.5, 0.105], ["Si", 0.8333, 0.8333, 0.105], ["Si", 0.6667, 1.0, 0.105], ["Si", 0.8333, 0.3333, 0.105], ["Si", 0.0, 0.6667, 0.105], ["Si", 0.0, 0.1667, 0.105], ["C", 0.1667, 0.6667, 0.1181], ["C", 0.3333, 0.0, 0.1181], ["C", 0.1667, 0.1667, 0.1181], ["C", 0.3333, 0.5, 0.1181], ["C", 0.5, 0.8333, 0.1181], ["C", 0.5, 0.3333, 0.1181], ["C", 0.6667, 0.6667, 0.1181], ["C", 0.8333, 0.0, 0.1181], ["C", 0.6667, 0.1667, 0.1181], ["C", 0.8333, 0.5, 0.1181], ["C", 0.0, 0.8333, 0.1181], ["C", 0.0, 0.3333, 0.1181], ["Si", 0.1667, 0.6667, 0.1574], ["Si", 0.3333, 0.0, 0.1574], ["Si", 0.1667, 0.1667, 0.1574], ["Si", 0.3333, 0.5, 0.1574], ["Si", 0.5, 0.8333, 0.1574], ["Si", 0.5, 0.3333, 0.1574], ["Si", 0.6667, 0.6667, 0.1574], ["Si", 0.8333, 0.0, 0.1574], ["Si", 0.6667, 0.1667, 0.1574], ["Si", 0.8333, 0.5, 0.1574], ["Si", 0.0, 0.8333, 0.1574], ["Si", 0.0, 0.3333, 0.1574], ["C", 1.0, 0.5, 0.1704], ["C", 0.1667, 0.8333, 0.1704], ["C", 0.0, 0.0, 0.1704], ["C", 0.1667, 0.3333, 0.1704], ["C", 0.3333, 0.6667, 0.1704], ["C", 0.3333, 0.1667, 0.1704], ["C", 0.5, 0.5, 0.1704], ["C", 0.6667, 0.8333, 0.1704], ["C", 0.5, 1.0, 0.1704], ["C", 0.6667, 0.3333, 0.1704], ["C", 0.8333, 0.6667, 0.1704], ["C", 0.8333, 0.1667, 0.1704], ["Si", 1.0, 0.5, 0.2099], ["Si", 0.1667, 0.8333, 0.2099], ["Si", 0.0, 0.0, 0.2099], ["Si", 0.1667, 0.3333, 0.2099], ["Si", 0.3333, 0.6667, 0.2099], ["Si", 0.3333, 0.1667, 0.2099], ["Si", 0.5, 0.5, 0.2099], ["Si", 0.6667, 0.8333, 0.2099], ["Si", 0.5, 1.0, 0.2099], ["Si", 0.6667, 0.3333, 0.2099], ["Si", 0.8333, 0.6667, 0.2099], ["Si", 0.8333, 0.1667, 0.2099], ["C", 0.1667, 0.6667, 0.2231], ["C", 0.3333, 0.0, 0.2231], ["C", 0.1667, 0.1667, 0.2231], ["C", 0.3333, 0.5, 0.2231], ["C", 0.5, 0.8333, 0.2231], ["C", 0.5, 0.3333, 0.2231], ["C", 0.6667, 0.6667, 0.2231], ["C", 0.8333, 0.0, 0.2231], ["C", 0.6667, 0.1667, 0.2231], ["C", 0.8333, 0.5, 0.2231], ["C", 0.0, 0.8333, 0.2231], ["C", 0.0, 0.3333, 0.2231], ["H", 0.1667, 0.6667, 0.2454], ["H", 0.3333, 0.0, 0.2454], ["H", 0.1667, 0.1667, 0.2454], ["H", 0.3333, 0.5, 0.2454], ["H", 0.5, 0.8333, 0.2454], ["H", 0.5, 0.3333, 0.2454], ["H", 0.6667, 0.6667, 0.2454], ["H", 0.8333, 0.0, 0.2454], ["H", 0.6667, 0.1667, 0.2454], ["H", 0.8333, 0.5, 0.2454], ["H", 0.0, 0.8333, 0.2454], ["H", 0.0, 0.3333, 0.2454], ["Pr", 0.47, 0.4657, 0.8018], ["O", 0.1735, 0.8384, 0.9629], ["Pr", 0.1395, 0.9998, 0.9293], ["O", 0.5805, 0.2443, 0.8847], ["O", 0.0091, 0.5091, 0.6054], ["O", 0.9, 0.4736, 0.8591], ["Pr", 0.5102, 0.2934, 0.9314], ["O", 0.9051, 0.6766, 0.7325], ["O", 0.1553, 0.615, 0.9124], ["N", 0.3676, 0.9023, 0.7357], ["O", 0.0436, 0.1618, 0.6671], ["O", 0.4896, 0.5398, 0.8532], ["O", 0.7331, 0.9229, 0.7295], ["O", 0.1259, 0.3059, 0.966], ["O", 0.2172, 0.3552, 0.8141], ["Pr", 0.2455, 0.2569, 0.6338], ["Pr", 0.4878, 0.7523, 0.8594], ["O", 0.681, 0.309, 0.7406], ["O", 0.9744, 0.2104, 0.8524], ["O", 0.3418, 0.1462, 0.6061], ["Pr", 0.4848, 0.8139, 0.7084], ["O", 0.486, 0.4948, 0.9621], ["O", 0.3456, 0.2642, 0.7719], ["O", 0.9093, 0.9786, 0.7965], ["O", 0.6824, 0.4923, 0.662], ["Pr", 0.0689, 0.4527, 0.8231], ["O", 0.3201, 0.4822, 0.6575], ["Pr", 0.7144, 0.7363, 0.9293], ["O", 0.8494, 0.2976, 0.9236], ["O", 0.7203, 0.5833, 0.7913], ["Pr", 0.1668, 0.0994, 0.8019], ["O", 0.0312, 0.5916, 0.6687], ["Pr", 0.2557, 0.3005, 0.8622], ["O", 0.2695, 0.7078, 0.8426], ["O", 0.8321, 0.6687, 0.9646], ["N", 0.0155, 0.0132, 0.6117], ["Pr", 0.1352, 0.7391, 0.7126], ["Pr", 0.7623, 0.0679, 0.8142], ["Pr", 0.9535, 0.9789, 0.702], ["O", 0.2846, 0.2786, 0.9108], ["O", 0.8919, 0.2983, 0.7893], ["Pr", 0.3706, 0.803, 0.7884], ["O", 0.6682, 0.8387, 0.6071], ["O", 0.1026, 0.9009, 0.6848], ["O", 0.625, 0.2822, 0.6034], ["O", 0.8243, 0.288, 0.6744], ["O", 0.0133, 0.4886, 0.9687], ["O", 0.6146, 0.0168, 0.8551], ["Pr", 0.1031, 0.7197, 0.8766], ["O", 0.2663, 0.5946, 0.7126], ["O", 0.8129, 0.1842, 0.6046], ["Pr", 0.7862, 0.4586, 0.7012], ["O", 0.671, 0.512, 0.9114], ["Pr", 0.4341, 0.9749, 0.6218], ["Pr", 0.0067, 0.8135, 0.6398], ["O", 0.857, 0.0272, 0.908], ["Pr", 0.4595, 0.1266, 0.7592], ["Pr", 0.2012, 0.4592, 0.7535], ["O", 0.3311, 0.0021, 0.8023], ["Pr", 0.3774, 0.839, 0.9337], ["Pr", 0.6653, 0.4677, 0.8643], ["Pr", 0.8434, 0.0393, 0.6359], ["Pr", 0.9073, 0.5365, 0.9348], ["Pr", 0.7152, 0.7837, 0.7719], ["O", 0.4501, 0.6317, 0.7669], ["Pr", 0.7994, 0.2241, 0.8802], ["O", 0.0391, 0.219, 0.7271], ["N", 0.1599, 0.0536, 0.8528], ["Pr", 0.9241, 0.9516, 0.8659], ["O", 0.5223, 0.0208, 0.9649], ["O", 0.6808, 0.8679, 0.9654], ["O", 0.4539, 0.2887, 0.8365], ["O", 0.686, 0.3493, 0.9652], ["O", 0.1617, 0.3617, 0.6052], ["N", 0.1959, 0.8302, 0.6105], ["Pr", 0.2134, 0.604, 0.6355], ["O", 0.3239, 0.1564, 0.9643], ["Pr", 0.8123, 0.1801, 0.7445], ["Pr", 0.0713, 0.3743, 0.6887], ["O", 0.6168, 0.0413, 0.7774], ["Pr", 0.8601, 0.1254, 0.9495], ["Pr", 0.805, 0.4037, 0.6332], ["Pr", 0.5931, 0.629, 0.6407], ["O", 0.8154, 0.6445, 0.6087], ["O", 0.2951, 0.9411, 0.8995], ["O", 0.487, 0.7136, 0.9101], ["O", 0.9752, 0.443, 0.7288], ["O", 0.3338, 0.6637, 0.9666], ["O", 0.9893, 0.9995, 0.9651], ["Pr", 0.4035, 0.0658, 0.8532], ["O", 0.4404, 0.8631, 0.6612], ["O", 0.5978, 0.8065, 0.8139], ["N", 0.1345, 0.5986, 0.7823], ["Pr", 0.8844, 0.5206, 0.7694], ["O", 0.7982, 0.8417, 0.6649], ["Pr", 0.2794, 0.4807, 0.9342], ["N", 0.9426, 0.7936, 0.8984], ["O", 0.3793, 0.7116, 0.6027], ["O", 0.4759, 0.4719, 0.6053]]}, "definitions": "The barrier for holes is the channel's valence edge less the insulator's, and that for electrons is the insulator's conduction edge less the channel's. By our own rule, the glass's valence edge passes over one filled level for every 20 anions, which in oxides usually puts it 0.2 to 0.7 eV under the highest, and with nitrogen can put it further. Its conduction edge passes over up to as many empty levels that are spread over fewer than ten atoms.", "run_times": ["r²SCAN and HSE06 on the channel's crystal in our DFT code (8 atoms): 8 s on 16 vCPUs (Intel Xeon).", "melt, quench and vibrations of the glass with PET-MAD, 6 runs (92 atoms): 1,546 to 1,641 s each on 4 vCPUs (AMD EPYC).", "r²SCAN relaxation of the glass in our DFT code, 6 runs (92 atoms): 495 to 976 s each on 16 vCPUs (Intel Xeon).", "levels of the glass in our DFT code, once with HSE06 and twice with dielectric-dependent PBE0, 6 runs (92 atoms): 332 to 508 s each on 16 vCPUs (AMD EPYC, Intel Xeon).", "melt and quench of the insulator on the channel with PET-MAD, 10 runs (267 atoms): 867 to 1,894 s each on 16 vCPUs (AMD EPYC, Intel Xeon).", "r²SCAN relaxation of the stack in our DFT code, 10 runs (363 atoms): 298 to 658 s each on 16 vCPUs (AMD EPYC, Intel Xeon)."]}